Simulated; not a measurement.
{"formula": "C8H12N2O5", "space_group": "P-1", "property": "band gap", "method": {"name": "HSE06, without phonons or spin–orbit coupling, but for the values that name the coupling", "program": "dft", "known_error": "In our tests on crystals of molecules or rare-gas atoms, HSE06's gap was 2 to 4.6 eV narrower than our G₀W₀'s and 3.8 narrower than one measured band gap, though 0.3 above one edge of absorption."}, "notes": ["HSE06's band edges were sought on its k-mesh, at points where the ground state's bands lie at or near their edges, and where its own levels pointed to a narrower gap. So a place that symmetry doesn't fix is usually taken from those bands, and is only rough.", "Coordinates of k are in the reciprocal axes of the conventional cell."], "structure": {"cell": {"a": 7.39, "b": 8.146, "c": 8.993, "alpha": 73.06, "beta": 67.17, "gamma": 71.1}, "sites": [["C", "2i", 0.0237, 0.3992, 0.2223], ["C", "2i", 0.1132, 0.7117, 0.7685], ["C", "2i", 0.1897, 0.1076, 0.0569], ["C", "2i", 0.2225, 0.1687, 0.6489], ["C", "2i", 0.2315, 0.1691, 0.3843], ["C", "2i", 0.234, 0.2831, 0.2163], ["C", "2i", 0.3075, 0.5953, 0.7975], ["C", "2i", 0.4064, 0.6338, 0.2935], ["H", "2i", 0.0413, 0.537, 0.6714], ["H", "2i", 0.0385, 0.5028, 0.1122], ["H", "2i", 0.0739, 0.1413, 0.7168], ["H", "2i", 0.0991, 0.8736, 0.9227], ["H", "2i", 0.1558, 0.7926, 0.6445], ["H", "2i", 0.2518, 0.2549, 0.7043], ["H", "2i", 0.2851, 0.5698, 0.3765], ["H", "2i", 0.3384, 0.0454, 0.6441], ["H", "2i", 0.336, 0.3688, 0.1829], ["H", "2i", 0.3924, 0.7535, 0.3315], ["H", "2i", 0.4063, 0.6619, 0.1676], ["H", "2i", 0.4594, 0.1108, 0.0655], ["O", "2i", 0.2291, 0.2637, 0.4845], ["O", "2i", 0.2319, 0.0139, 0.4233], ["O", "2i", 0.2639, 0.9914, 0.9704], ["O", "2i", 0.3659, 0.6046, 0.9023], ["O", "2i", 0.4034, 0.4839, 0.6928], ["N", "2i", 0.0124, 0.8232, 0.8908], ["N", "2i", 0.3094, 0.175, 0.0935]], "relaxed_in": "r²SCAN+rVV10", "starting_structure": "a measured one from the Crystallography Open Database"}, "values": {"band_gap_eV": 5.97, "gap_type": "indirect", "valence_top_at": "zone-boundary point k = (0, 0.5, 0)", "conduction_bottom_at": "Γ", "least_direct_gap_eV": 6.01, "least_direct_gap_at": "near k = (0.04, 0.32, 0.13)", "band_gap_with_spin_orbit_eV": 5.97}, "ground_state": {"method": "r²SCAN+rVV10", "program": "dft", "energy_above_hull_meV_per_atom": 188, "band_gap_eV": 4.75, "magnetic_order": "none"}, "notes_on_the_results": {"notes": ["Spin–orbit coupling doesn't change the gap in r²SCAN on this structure, and so is taken not to change HSE06's.", "The remaining notes are on the crystal's structure and ground state.", "Its volume ends 6% smaller than in the measured structure from which it began. The calculation leaves out thermal and zero-point expansion."]}, "run_times": {"this_property": ["HSE06 single point with band energies (54 atoms, 12 k-points, bands at 7 k-points): 28 s on 16 vCPUs (AMD EPYC).", "r²SCAN single point, 2 runs (54 atoms): 8 s (3×3×3 k-mesh) and 15 s (80 k-points) on 16 vCPUs (AMD EPYC).", "r²SCAN single point with band energies, 3 runs (54 atoms, 3×3×3 k-mesh): from 8 s (bands at 15 k-points) to 24 s (bands at 90 k-points) on 16 vCPUs (AMD EPYC), summing to 43 s.", "r²SCAN+SOC single point with band energies (54 atoms, 3×3×3 k-mesh, with a search for the band edges over many further k-points): 15 s on 16 vCPUs (AMD EPYC).", "Together these used 29 vCPU-minutes.", "Of these, the runs added for a study of the band edges with spin–orbit coupling (methods run: r²SCAN, r²SCAN+SOC) used 22 vCPU-minutes.", "A calculation may also rest on runs that weren't added for it."]}}